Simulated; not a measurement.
{"formula": "LiNbO3", "space_group": "R3c", "property": "the elastic constants, and the bulk, shear and Young's moduli", "method": {"name": "small strains, starting from the crystal as relaxed in rVV10", "program": "VASP 6.6.1", "run_in": "rVV10", "as_run": ["VASP strained the relaxed crystal, in rVV10."], "in_general": "The cell is strained slightly along each independent direction, its atoms are relaxed, and the elastic constants are read from the stresses, in the ground state's own method and magnetic order. The moduli are Hill's means for a dense polycrystal at 0 K. They say how a perfect crystal gives at first, and nothing of when it yields or breaks. Our DFT code, VASP or ABINIT gives the forces and stresses, and our own scripts fit the constants to them. Outside our DFT code they also relax the atoms, and they correct VASP's stress for its cutoff."}, "notes": ["VASP strained the relaxed crystal, in rVV10."], "values": {"bulk_modulus_in_GPa": 114, "shear_modulus_in_GPa": 64, "Young's_modulus_in_GPa": 163}, "structure": {"cell": {"a": 5.184, "c": 14.017}, "sites": [["Li", "6a", 0, 0, 0], ["Nb", "6a", 0, 0, 0.2208], ["O", "18b", 0.0419, 0.3428, 0.2848]], "relaxed_in": "rVV10", "starting_structure": "a measured one from the Crystallography Open Database"}, "notes_on_the_results": {"notes": ["Elastic constants in GPa (atoms relaxed under strains of about 1%, x along a and y in the plane of a and b): C₁₁ = 199, C₁₂ = 64.5, C₁₃ = 69.8, C₃₃ = 226, C₄₄ = 59.0, C₁₄ = 7.7.", "A polycrystal, by Hill's mean: bulk modulus 114 GPa, shear modulus 64.3 GPa, Young's modulus 163 GPa, Poisson's ratio 0.26."]}, "run_times": {"this_calculation": ["The learned potential PET-OMat, finite-difference Hessian to precondition DFT's relaxation, 5 runs (10 atoms): 10 to 18 s each on 4 vCPUs (Intel Xeon), summing to 82 s.", "VASP, rVV10 relaxation in a fixed cell for the elastic constants, 5 runs (10 atoms, 196 k-points): from 79 s (2 steps) to 4.4 min (4 steps) on 16 vCPUs, summing to 16 min.", "Together these used 4.5 vCPU-hours."]}}